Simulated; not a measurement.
{"molecule": "GaMe(iBu)", "what": "The cross section and rate for the ionisation of isobutyl(methyl)gallium by electrons, with its polarisability, in the gas", "formula": "C5H12Ga", "ligands": {"Me": "methyl", "iBu": "isobutyl"}, "about": "Each species is calculated as one molecule in vacuum, in its lowest form found. Molecules are chosen to fill series, and some have never been made.", "series": ["The ions of MMe(iBu), in the gas", "The ions of GaMeX, in the gas"], "method": {"structure": "The lowest form found of the neutral, a doublet, from starts that the learned potential OrbMol-v2 proposed. It was relaxed in ωB97X-D3(BJ), in PySCF.", "cross_section": "The binary-encounter-Bethe (BEB) model of Kim and Rudd (Phys. Rev. A 50, 3954), a formula with no fitted constant, on the binding and kinetic energies of Hartree–Fock orbitals from PySCF 2.15.1. Those are in def2-TZVP. The level with the largest share (99%) of the orbital that ωB97X-D3(BJ)'s ion lacks is moved to ωB97M-V's vertical ionisation energy, as is any that lies above that, and the others keep Hartree–Fock's energies, which are often too deep. The rates depend strongly on those levels, so they're rougher than the peak. It's the total over all the ions that a collision gives, but leaves out excitation followed by autoionisation. Orbitals of like energies are listed together. Atoms beyond Ne have that basis uncontracted, and SBKJC core potentials, after Huo and Kim (Chem. Phys. Lett. 319, 576). Ionisation from those cores is left out.", "on_G₀W₀'s_levels": "The same sum, on ωB97X-D3(BJ)'s orbitals in that basis, with their binding energies from PySCF's G₀W₀ (density-fitted, by analytic continuation), and with no level moved. Each estimates a band of the photoelectron spectrum, without spin–orbit coupling, though beyond about 20 eV a real band often breaks up into satellites. Levels that DFT puts deeper than 40 eV only keep DFT's energies, and are marked so. A level's make-up is Löwdin's, in the free atoms' orbitals. Each spin has levels of its own, which only roughly stand for the ion's multiplets.", "dipole_and_polarisability": "ωB97M-V without its VV10 term, in PySCF, with all electrons in x2c-TZVPPall and diffuse functions. The polarisability is the electronic part alone, from the dipole in small static fields."}, "checks_against_measurements": ["On 13 measured peak cross sections of main-group molecules (etchants, CO2 and halides of Si, Ga, Ge and Sn), BEB on Hartree–Fock's levels is off by a mean of 1.54 Å² (20.6%), and it misses the limits that were set beforehand (20% in values, 50% in their differences, and 85% of those with the right sign). Its mean signed error is -9.8%, and its largest is 3.71 Å². Its differences between related molecules are 38% off, and 10 of the 11 that are clearly not zero have the right sign. On those 13, BEB on G₀W₀'s levels is off by 22.7%, and misses the limits too. On 7 more (alcohols, oxides of nitrogen and C2H2), which are too few to judge, the two are off by 12.5% and 20.6%, or 16.1% and 19.5% with a rough value for SiMe4.", "The rates, and the cross sections away from the peak, aren't checked.", "On 240 measured photoelectron bands up to 20 eV, of 50 small closed-shell molecules with no metal (matched in order), G₀W₀ is off by a mean of 0.24 eV (1.6%) and at most 1.0 eV, which passes the limit of 3% that was set beforehand. On 58 measured first bands of closed shells, many with heavy atoms, G₀W₀ is off by a mean of 0.15 eV (1.3%) and at most 0.5 eV, which passes the limit of 3% that was set beforehand. Radicals' aren't checked.", "On 16 measured polarisabilities (of hydrides, halides, three metallocenes and OsO4), ωB97M-V is off by a mean of 0.31 Å³ (3.6%), which passes the limit of 6% that was set beforehand, as do its trends. It had no case like this one, so this counts as unchecked."], "vertical_ionisation_energy_eV": {"ωB97M-V": 6.72, "PBE0-D3(BJ)": 6.71, "r²SCAN-D4": 6.77, "B2GP-PLYP-D3(BJ)": 6.69, "CCSD(T)": 6.74}, "Hartree–Fock_orbitals_[binding_eV,kinetic_eV,electrons]": [[7.3, 24.4, 1, "moved to the ionisation energy"], [9.5, 33.6, 1], [10.4, 34.5, 1], [12.5, 33.8, 4], [12.9, 29.2, 2], [13.5, 27.2, 1], [13.8, 28.3, 2], [14.5, 25.9, 6], [14.7, 25.6, 1], [16.0, 25.9, 4], [17.1, 24.2, 2], [20.6, 33.7, 2], [24.6, 37.4, 3], [25.1, 35.2, 3], [29.2, 39.7, 2], [31.3, 349.1, 10], [122.4, 166.8, 6], [178.4, 88.6, 2], [305.0, 435.9, 10]], "BEB_cross_section_Å²": {"8 eV": 0.262, "10 eV": 0.684, "12 eV": 1.24, "15 eV": 2.72, "20 eV": 6.54, "30 eV": 11.9, "50 eV": 16.3, "70 eV": 17.2, "100 eV": 16.6, "200 eV": 13.2, "500 eV": 7.84, "1000 eV": 4.82}, "its_peak": {"eV": 72, "Å²": 17.2}, "BEB_rate_coefficient_for_Maxwellian_electrons_m³_per_s": {"kT = 2 eV": {"value": 8.8e-16, "with_the_methods'_highest_and_lowest_ionisation_energies": [8.6e-16, 9e-16]}, "kT = 3 eV": {"value": 4.9e-15, "with_the_methods'_highest_and_lowest_ionisation_energies": [4.8e-15, 4.9e-15]}, "kT = 5 eV": {"value": 2.6e-14, "with_the_methods'_highest_and_lowest_ionisation_energies": [2.6e-14, 2.6e-14]}, "kT = 10 eV": {"value": 1.2e-13, "with_the_methods'_highest_and_lowest_ionisation_energies": [1.2e-13, 1.2e-13]}}, "on_G₀W₀'s_levels": {"G₀W₀_levels_[binding_eV,kinetic_eV,electrons,make-up]": [[6.9, 27.0, 1, "47% Ga 4p, 21% Ga 4s"], [9.1, 35.8, 1, "68% C 2p"], [9.7, 36.8, 1, "70% C 2p"], [11.7, 35.0, 4, "74% C 2p, 22% H 1s"], [12.2, 29.9, 2, "54% C 2p, 40% H 1s"], [12.9, 28.2, 2, "56% C 2p, 26% H 1s"], [13.0, 29.2, 1, "56% C 2p, 42% H 1s"], [13.7, 26.8, 7, "58% C 2p, 33% H 1s"], [14.9, 26.6, 4, "68% C 2p, 26% H 1s"], [15.8, 25.1, 2, "68% C 2p, 24% H 1s"], [18.5, 35.0, 2, "34% C 2p, 32% H 1s"], [21.5, 48.9, 2, "47% C 2s, 32% H 1s"], [21.8, 43.9, 2, "48% C 2s, 32% H 1s"], [22.2, 35.8, 2, "48% C 2s, 33% H 1s"], [25.3, 54.3, 2, "60% C 2s"], [25.5, 344.3, 10, "97% Ga 3d"], [104.6, 165.7, 6, "100% Ga 3p", "DFT's"], [155.4, 87.9, 2, "99% Ga 3s", "DFT's"], [279.2, 435.5, 10, "99% C 1s", "DFT's"]], "BEB_cross_section_Å²": {"8 eV": 0.201, "10 eV": 0.64, "12 eV": 1.27, "15 eV": 3.31, "20 eV": 7.66, "30 eV": 13.6, "50 eV": 18.2, "70 eV": 19.0, "100 eV": 18.3, "200 eV": 14.5, "500 eV": 8.63, "1000 eV": 5.31}, "its_peak": {"eV": 70, "Å²": 19.0}, "BEB_rate_coefficient_for_Maxwellian_electrons_m³_per_s": {"kT = 2 eV": 8.9e-16, "kT = 3 eV": 5.3e-15, "kT = 5 eV": 2.9e-14, "kT = 10 eV": 1.4e-13}, "agreement": "Its first level, at 6.89 eV, is 2% above ωB97M-V's vertical ionisation energy. Its peak is 11% above that on Hartree–Fock's levels, and its rate at kT = 3 eV is 10% above theirs."}, "in_ωB97M-V": {"dipole_moment_D": 0.62, "mean_polarisability_Å³": 15.4}, "atoms_in_ωB97X-D3(BJ)_Å": "Ga 0.000 0.000 0.000; C -1.054 0.326 1.662; H -1.333 1.388 1.755; H -0.476 0.031 2.552; H -1.974 -0.281 1.655; C 0.404 0.296 -3.408; C 1.111 1.305 -2.499; C 2.536 0.847 -2.178; C 0.307 1.557 -1.220; H 0.327 -0.686 -2.908; H 0.953 0.149 -4.353; H -0.617 0.628 -3.657; H 1.187 2.258 -3.057; H 3.134 0.714 -3.094; H 3.056 1.576 -1.536; H 2.520 -0.121 -1.645; H -0.701 1.947 -1.455; H 0.791 2.329 -0.592", "run_times": ["ωB97X-D3(BJ) relaxations of a neutral species, with its vibrations, and its single points in four functionals and with spin–orbit coupling, and its ions at that structure, its Hartree–Fock orbitals and its dipole in small fields, in PySCF (18 atoms): 793 s on 8 vCPUs (AMD EPYC).", "ωB97X-D3(BJ) single points of a neutral and its cation, with the neutral's Hartree–Fock orbitals and G0W0 levels, in PySCF (18 atoms): 303 s on 4 vCPUs (AMD EPYC)."]}